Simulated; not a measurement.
{"formula": "Sc2Ni5AlB2", "space_group": "P4/mbm", "property": "optical response and colour of a metal", "method": {"name": "r²SCAN", "program": "dft", "known_error": "In our tests on 21 metals, its reflectance near 633 nm missed the measured one by 4 percentage points in the median, but by 19 to 28 in copper, TiN and AuAl₂, and in an earlier test by 38 in VN."}, "notes": ["The spectrum is that of independent particles, without local fields or spin–orbit coupling. The free electrons' damping isn't calculated, but taken as 0.1 eV. The transitions between bands are smeared by 0.1 eV, and their lifetimes, which would smooth peaks and dips, are left out.", "A reflectance is a flat surface's at normal incidence, and the colour is that of its mirror reflection in daylight. They and ε are means over polarisations. The film is free-standing and has that mean ε, and the sunlight is AM1.5G. The sphere is far smaller than the wavelength, and a value for a range is a mean over photon energy. The dip is the lowest clear local minimum from 390 to 750 nm, and its place is only rough.", "The lowest plasmon is taken as the first energy at which ε₁ rises through zero with an ε₂ under 2, or under 5 if that zero is sharp. The strongest peak of energy loss can lie far higher. Over 8 eV ε₁ often grazes zero, so the plasmon can be many eV wide, and another zero could have counted. Its energy hasn't been tested against measurement."], "values": {"unscreened_plasma_energy_of_free_electrons_eV": 3.94, "least_unscreened_plasma_energy_over_polarisations_eV": 3.25, "polarisation_of_plasmon_and_onset": "along c", "lowest_plasmon_eV": 14.27, "interband_onset_eV": null, "reflectance_percent": {"450 nm": 39, "550 nm": 42, "633 nm": 48, "650 nm": 49}, "permittivity_at_633_nm": {"ε1": 0.24, "ε2": 11}, "dip_in_reflectance": {"wavelength_nm": 490, "reflectance_percent": 38}, "interband_ε2": {"0.5 eV": 79, "0.75 eV": 36, "1 eV": 24, "1.25 eV": 16, "1.5 eV": 14, "2 eV": 11, "3 eV": 13, "5 eV": 9.8}, "colour_CIELAB": {"L*": 71, "a*": 4, "b*": 3, "C*": 6}, "sunlight_absorbed_by_an_opaque_piece_percent": 45, "daylight_through_a_10_nm_film_percent": 38, "width_of_hyperbolic_range_eV": 0.0, "absorption_of_a_small_sphere_in_water_um2_per_um3": {"400 to 700 nm": 17, "700 to 1350 nm": 7.9}, "mean_interband_ε2_from_800_to_2500_nm": 29}, "structure": {"cell": {"a": 8.722, "c": 3.029}, "sites": [["Sc", "4g", 0.1784, 0.6784, 0], ["Ni", "2c", 0, 0.5, 0.5], ["Ni", "8j", 0.0675, 0.2254, 0.5], ["Al", "2a", 0, 0, 0], ["B", "4g", 0.3825, 0.8825, 0]], "relaxed_in": "r²SCAN", "starting_structure": "a calculated one from the Alexandria database"}, "ground_state": {"method": "r²SCAN", "program": "dft", "energy_above_hull_meV_per_atom": 52, "magnetic_order": "none"}, "notes_on_the_results": {"notes": ["The free electrons' plasma energy is 3.94 eV (3.3 across c and 5.0 along c). The plasmon is given for light polarised along c, where the crystal conducts best. That polarisation's ε₁ first rises through zero at 2.32 eV, but with an ε₂ of 8.9 that is too damped to count as a plasmon. The lowest zero that is sharp, or has little loss, is the plasmon at 14.27 eV.", "Up to 8 eV, the mean ε₂ of the transitions between bands has a local peak of 14 at 4.0 eV. For light polarised along c, the ε₂ of the transitions between bands is already over 1 at 0.3 eV, the lowest energy that is looked at, so no onset is given. A clear window, in which it stays under 1 just above the plasmon, is looked for only where the plasmon lies under 5 eV.", "At 633 nm, by axis, ε is 3.8 + 12i across c and −6.9 + 9.5i along c. Depending on the polarisation, it reflects 41% across c and 61% along c, a contrast of 20 points.", "The absorption of a small sphere of it in water has no strong, clear peak between 0.5 and 5 eV, but rises to 52 μm² per μm³ by 5 eV. The sphere's plasmon needs ε₁ near −3.5 and a small ε₂.", "From 1.52 eV to 2.32 eV, ε₁ is negative for one polarisation and positive for another, and that is the widest of several such stretches. But to count as hyperbolic it has to be larger in size than ε₂ in both, and no such range is 0.05 eV wide. Within that stretch it comes nearest at 2.08 eV, where ε is 4.4 + 12i across c and −3.9 + 8.6i along c."]}, "run_times": {"this_property": ["r²SCAN single point with independent-particle optics (20 atoms, 252 k-points, 63-point k-mesh for the optics, 271 bands, k·p interpolation between the k-points): 3.9 min on 4 vCPUs (Intel Xeon)."]}}